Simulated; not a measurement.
{"material": "amorphous Hf₅₈Al₄₂ oxynitride with 50% N", "family": "amorphous high-κ oxides", "design": {"base": "Hf", "second": "Al", "second_percent": 42, "third": null, "third_percent": 0, "fourth": null, "fourth_percent": 0, "nitrogen": 50}, "nominal_atomic_percent": {"Al": 17.27, "Hf": 23.85, "N": 29.44, "O": 29.44}, "method": "One cell of this glass, which learned potentials quenched from the melt and DFT then relaxed. One cell's values scatter about the glass's. Springs kept the hot anions from pairing. So fast a quench leaves more disorder than a real glass has, and the composition may really crystallise or unmix. VASP then calculated the cells in r²SCAN+rVV10 at one k-point, without spin. A cell counts as relaxed if no force is over 0.15 eV/Å. A learned potential proposes how the ions follow a strain or a field, and directions in which it slides are pinned. That can leave one cell's modulus a fifth too high. The moduli are Voigt's averages, an upper bound. Neighbours are counted within 1.32 times the cation's usual distance to its three nearest anions, and their means are over the cations. The mean bond length averages each kind of bond's median. The formation energy is from the elements' crystals and molecules, whose runs had their own cutoff and k-meshes, with no correction. The electrons' responses are plain r²SCAN's. The spectrum is of independent electrons on a finer mesh, with the empty bands raised by HSE06's shift. Tauc's line is fitted where α is 30,000 to 200,000 per cm, and no gap is given where it ends well below the cells' lowest transitions. The index is at 633 nm, from ε∞ in a finite field, with that spectrum's dispersion.", "check_against_measurements": {"summary": "Against measurements on dense films and bulk glasses of oxides and oxynitrides, this method's mean error, and its root-mean-square error in a change, were: density 1% low and 5% (45 cases); Young's modulus 18% low and 21% (29 cases); index 1% high and 3% (34 cases); dielectric constant κ 3% low and 37% (76 cases); Tauc gap 13% low and 23% (31 cases, and 1 with no value). Over amorphous materials of all sorts, they were 1% high and 2% for 50 bond lengths, and 1% high and 13% for 53 coordination numbers. No formation energy or thermal conductivity was compared.", "properties": {"density": {"bar": "met", "least_change_taken_as_resolved": "12%"}, "Young's modulus": {"bar": "missed, with an error in a change of 21% (23% among films), against a bar of 11% and 64% for predicting no change", "least_change_taken_as_resolved": "26%"}, "refractive index": {"bar": "missed, with an error in a change of 4.1% among films, against a bar of 3.5% and 19% for predicting no change", "least_change_taken_as_resolved": "7%"}, "dielectric constant κ": {"bar": "missed, with an error in a change of 37% (45% among films), against a bar of 15% and 90% for predicting no change", "least_change_taken_as_resolved": "57%"}, "Tauc gap": {"bar": "missed, with an error in a change of 23%, against a bar of 9% and 39% for predicting no change", "least_change_taken_as_resolved": "26%"}, "mean bond length": {"bar": "missed, with an error in a change of 2.7% among films, against a bar of 2% and 22% for predicting no change", "least_change_taken_as_resolved": "4%"}, "mean coordination number": {"bar": "missed, with an error in a change of 13% (15% among films), against a bar of 10% and 69% for predicting no change", "least_change_taken_as_resolved": "17%"}}}, "atoms_in_the_cell": {"Al": 17, "Hf": 24, "N": 29, "O": 30}, "density_g_per_cm3": 7.947, "youngs_modulus_gpa": 178.716, "mean_coordination": 5.317, "mean_bond_length_angstrom": 2.046, "formation_energy_ev_per_atom": -2.53, "static_dielectric_constant": 21.214, "refractive_index": 2.3, "tauc_gap_ev": 3.584, "bulk_modulus_gpa": 151.656, "shear_modulus_gpa": 68.547, "electronic_dielectric_constant": 5.022, "hse06_gap_between_levels_at_gamma_ev": 3.294, "failures": [], "structure_from_the_learned_potential": {"cubic_cell_side_angstrom": 10.575, "positions_angstrom": {"Al": [[7.364, 7.881, 6.266], [3.37, 10.424, 1.132], [2.915, 6.307, 6.153], [1.993, 5.129, 3.359], [1.732, 4.487, 9.492], [9.829, 0.453, 2.815], [3.338, 1.949, 9.508], [5.418, 9.287, 10.204], [0.999, 8.232, 2.159], [2.242, 8.822, 7.026], [4.496, 2.936, 3.66], [5.501, 9.381, 4.036], [6.104, 6.85, 1.39], [8.286, 6.515, 3.79], [5.046, 8.988, 7.137], [4.1, 1.204, 6.547], [10.323, 9.117, 4.709]], "Hf": [[2.817, 7.215, 10.551], [9.854, 2.973, 4.404], [7.876, 4.802, 9.328], [0.664, 10.388, 9.942], [10.353, 5.922, 5.805], [6.656, 1.462, 8.684], [10.163, 5.455, 0.822], [9.234, 2.231, 0.179], [10.536, 7.399, 8.598], [8.473, 8.321, 1.027], [5.456, 6.485, 9.127], [3.709, 7.546, 2.927], [4.466, 4.16, 0.659], [4.787, 3.748, 7.801], [2.062, 3.227, 6.041], [10.139, 3.187, 7.885], [10.176, 0.333, 6.778], [7.956, 9.152, 8.626], [2.221, 0.248, 4.062], [7.5, 4.053, 2.434], [6.83, 0.942, 1.925], [7.321, 0.663, 5.597], [7.291, 4.426, 5.799], [1.838, 2.607, 1.825]], "N": [[9.15, 0.033, 4.864], [1.134, 6.152, 10.02], [5.663, 8.054, 2.802], [7.816, 6.408, 2.063], [4.208, 6.32, 1.165], [10.509, 1.178, 8.784], [2.56, 8.766, 1.264], [1.228, 6.916, 6.823], [5.753, 2.006, 6.862], [1.091, 9.751, 5.902], [0.542, 9.64, 3.146], [0.235, 2.195, 6.188], [9.576, 9.048, 9.907], [5.083, 2.65, 9.588], [6.26, 9.311, 5.719], [8.502, 2.113, 2.559], [2.605, 3.262, 10.564], [3.386, 1.915, 4.995], [3.263, 3.905, 2.659], [8.1, 0.315, 7.516], [0.961, 4.516, 4.83], [8.992, 8.078, 7.236], [6.737, 8.074, 10.466], [8.698, 4.717, 4.099], [8.532, 4.084, 0.689], [2.993, 1.041, 2.371], [6.246, 5.279, 0.004], [6.356, 5.028, 7.755], [9.149, 4.861, 7.107]], "O": [[7.579, 1.018, 10.564], [3.12, 2.17, 7.736], [1.359, 4.097, 7.81], [3.675, 10.14, 7.015], [1.718, 6.66, 2.502], [6.355, 7.808, 7.77], [1.478, 8.862, 8.709], [0.596, 1.717, 3.46], [3.659, 9.34, 4.079], [8.249, 2.832, 8.866], [7.223, 6.503, 5.232], [0.575, 4.266, 2.163], [10.191, 7.422, 1.48], [0.006, 3.747, 9.913], [5.839, 10.126, 8.709], [3.758, 7.71, 6.834], [6.077, 0.506, 3.75], [5.139, 10.426, 0.912], [2.735, 0.421, 10.12], [3.533, 4.663, 6.458], [4.205, 8.2, 9.452], [9.058, 6.348, 9.744], [8.173, 2.595, 5.581], [5.934, 3.87, 4.316], [3.191, 6.271, 4.411], [0.083, 1.01, 1.038], [9.674, 7.437, 4.481], [5.727, 2.838, 1.971], [3.768, 5.265, 9.169], [8.359, 10.015, 2.093]]}}, "structure_relaxed_by_dft": {"cubic_cell_side_angstrom": 10.556, "positions_angstrom": {"Al": [[7.327, 7.846, 6.269], [3.373, 10.427, 1.142], [2.89, 6.303, 6.139], [1.973, 5.122, 3.344], [1.741, 4.485, 9.472], [9.799, 0.443, 2.827], [3.335, 1.944, 9.489], [5.41, 9.282, 10.176], [1.008, 8.212, 2.154], [2.232, 8.796, 7.02], [4.475, 2.919, 3.64], [5.497, 9.337, 4.051], [6.112, 6.832, 1.391], [8.253, 6.506, 3.786], [5.022, 8.962, 7.169], [4.098, 1.21, 6.537], [10.301, 9.095, 4.698]], "Hf": [[2.795, 7.248, 10.478], [9.834, 2.968, 4.37], [7.882, 4.78, 9.317], [0.683, 10.367, 9.933], [10.29, 5.911, 5.797], [6.651, 1.475, 8.673], [10.157, 5.447, 0.828], [9.216, 2.213, 0.201], [10.511, 7.37, 8.586], [8.464, 8.3, 1.02], [5.453, 6.482, 9.164], [3.706, 7.527, 2.898], [4.448, 4.151, 0.667], [4.76, 3.764, 7.797], [2.057, 3.228, 6.028], [10.135, 3.171, 7.896], [10.168, 0.341, 6.749], [7.937, 9.136, 8.602], [2.219, 0.238, 4.066], [7.476, 4.064, 2.413], [6.799, 0.93, 1.921], [7.3, 0.672, 5.589], [7.24, 4.4, 5.778], [1.825, 2.597, 1.829]], "N": [[9.149, 0.058, 4.834], [1.129, 6.142, 9.993], [5.675, 8.013, 2.813], [7.829, 6.39, 2.047], [4.227, 6.364, 1.093], [10.503, 1.163, 8.757], [2.56, 8.772, 1.269], [1.204, 6.909, 6.8], [5.755, 2.041, 6.837], [1.092, 9.724, 5.885], [0.554, 9.621, 3.144], [0.228, 2.209, 6.171], [9.567, 9.028, 9.877], [5.077, 2.647, 9.58], [6.239, 9.285, 5.736], [8.499, 2.106, 2.529], [2.589, 3.244, 10.547], [3.384, 1.921, 4.986], [3.262, 3.919, 2.638], [8.094, 0.33, 7.492], [0.94, 4.512, 4.817], [8.967, 8.046, 7.215], [6.72, 8.056, 10.448], [8.671, 4.717, 4.098], [8.536, 4.071, 0.687], [3.026, 1.069, 2.391], [6.247, 5.246, 0.043], [6.334, 5.03, 7.777], [9.121, 4.842, 7.119]], "O": [[7.556, 0.995, 10.546], [3.114, 2.172, 7.719], [1.368, 4.083, 7.8], [3.665, 10.131, 7.008], [1.746, 6.626, 2.421], [6.334, 7.776, 7.772], [1.513, 8.802, 8.737], [0.611, 1.701, 3.449], [3.654, 9.309, 4.044], [8.251, 2.812, 8.874], [7.192, 6.474, 5.229], [0.554, 4.246, 2.19], [10.189, 7.417, 1.465], [0.007, 3.755, 9.909], [5.847, 10.116, 8.686], [3.736, 7.693, 6.822], [6.078, 0.477, 3.754], [5.142, 10.405, 0.917], [2.742, 0.419, 10.108], [3.522, 4.668, 6.432], [4.207, 8.223, 9.394], [9.038, 6.347, 9.745], [8.147, 2.59, 5.526], [5.904, 3.868, 4.293], [3.131, 6.279, 4.393], [0.106, 0.991, 1.035], [9.641, 7.433, 4.462], [5.725, 2.818, 1.965], [3.744, 5.256, 9.167], [8.345, 9.99, 2.091]]}}, "run_times": ["melt and quench on the learned potential PET-MAD-S 1.6 (with VASP's single points, to correct its pressure), 6 runs (97 to 102 atoms): 5,044 to 7,190 s each on 4 vCPUs (AMD EPYC, Intel Xeon).", "r²SCAN+rVV10 relaxation in VASP, 6 runs (97 to 102 atoms): 331 to 603 s each on 16 vCPUs (AMD EPYC, Intel Xeon).", "r²SCAN response to a field in VASP, 4 runs (97 to 102 atoms): 1,028 to 1,431 s each on 16 vCPUs (AMD EPYC, Intel Xeon).", "r²SCAN+rVV10 force constants in VASP, 4 runs (97 to 102 atoms): 503 to 1,102 s each on 16 vCPUs (AMD EPYC).", "r²SCAN+rVV10 elastic constants in VASP, 6 runs (97 to 102 atoms): 693 to 1,038 s each on 16 vCPUs (AMD EPYC, Intel Xeon).", "HSE06 levels in VASP, 4 runs (97 to 102 atoms): 146 to 270 s each on 16 vCPUs (AMD EPYC, Intel Xeon).", "r²SCAN optical spectrum in VASP, 4 runs (97 to 102 atoms): 436 to 789 s each on 16 vCPUs (AMD EPYC, Intel Xeon)."]}